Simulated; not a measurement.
{"formula": "RbKMg2As2", "space_group": "P4mm", "property": "relaxed structure and formation energy", "method": {"name": "r²SCAN+rVV10", "program": "dft"}, "notes": ["A learned potential took the relaxation's first steps, and DFT finished it. No distortion of lower symmetry was looked for, except any that an order of spins or orbitals brings, so the crystal may be unstable against one.", "The hull is built from a list of measured and predicted phases of these elements, in the same method. Most of those were relaxed by a learned potential and then loosely by DFT, which in a few left the potential's cell as it was.", "A label such as As1 counts that element's sites, in the structure's order.", "The formation energy is relative to bcc Rb, bcc K, hcp Mg and grey As.", "Our list of phases has no other structure of this formula, so none was compared.", "The gap in r²SCAN+rVV10 is typically 20 to 30% too narrow, by our tests."], "structure": {"cell": {"a": 4.559, "c": 7.889}, "sites": [["Rb", "1a", 0, 0, 0], ["K", "1b", 0.5, 0.5, 0.2835], ["Mg", "2c", 0.5, 0, 0.6352], ["As", "1a", 0, 0, 0.4488], ["As", "1b", 0.5, 0.5, 0.8203]], "relaxed_in": "r²SCAN+rVV10", "before_relaxation": {"source": "a calculated one from the Open Quantum Materials Database", "space_group": "P4mm", "cell": {"a": 4.603, "c": 8.084}, "sites": [["Rb", "1a", 0, 0, 0], ["K", "1b", 0.5, 0.5, 0.2958], ["Mg", "2c", 0.5, 0, 0.6416], ["As", "1a", 0, 0, 0.4552], ["As", "1b", 0.5, 0.5, 0.8263]]}}, "values": {"formation_energy_eV_per_atom": -0.841, "energy_above_hull_meV_per_atom": 3, "cohesive_energy_eV_per_atom": 2.76, "band_gap_eV": 1.68, "gap_is_direct": false, "least_direct_gap_eV": 1.75, "density_g_per_cm3": 3.27, "volume_Å3_per_atom": 27.33, "magnetic_order": "none", "dimensions_of_bonding": 3, "is_polar": true, "nearest_neighbours_Å": {"Mg–As": 2.71, "K–As": 3.48, "Rb–As": 3.52}, "neighbours": {"Rb": "5 As (4 at 3.52 and 1 at 3.54 Å) [RbAs₅ square pyramid]", "K": "5 As (4 at 3.48 and 1 at 3.65 Å) and 4 Mg at 3.59 Å [1 more As at 4.23 Å]", "Mg": "4 As at 2.71 Å [MgAs₄ tetrahedron, angles 107 to 115°]", "As1": "4 Mg at 2.71 Å, 4 K at 3.48 Å and 1 Rb at 3.54 Å", "As2": "4 Mg at 2.71 Å, 4 Rb at 3.52 Å and 1 K at 3.65 Å"}, "shortest_distances_of_other_pairs_Å": {"Mg–Mg": 3.22, "Rb–Mg": 3.67, "Rb–K": 3.92}, "lowest_mixture_of_other_formulas": [{"formula": "KMgAs", "space_group": "P4/nmm", "share_of_atoms": 0.5, "formation_energy_eV_per_atom": -0.853, "structure_is_from": "the Materials Project"}, {"formula": "RbMgAs", "space_group": "P4/nmm", "share_of_atoms": 0.5, "formation_energy_eV_per_atom": -0.837, "structure_is_by_analogy": true}], "energy_above_that_mixture_meV_per_atom": 3}, "notes_on_the_results": {"notes": ["Through its 4 As, Mg shares edges with 4 Mg, and corners with 4 Mg (Mg–As–Mg 114 to 115°). That count leaves out Rb and K.", "No moments survive from a start with parallel spins.", "The band gap is indirect, from Z to Γ. The least direct gap lies at Γ."], "on_the_method": {"known_error": "On compounds with a large volume per atom in our tests, it missed measured formation enthalpies by 0.06 eV per atom and volumes by 1.7% on average. Its competing phases and elements may have used any of our builds. Put on one zero, their energies agreed within 0.13 meV per atom in nine of ten, but about one magnetic run in fifty ended in another state."}}, "run_times": {"relaxation_and_ground_state": ["The learned potential PET-MAD, first guess at the structure, which DFT may not use (6 atoms): 14 s on 4 vCPUs (AMD EPYC).", "r²SCAN+rVV10 single point, 2 runs (6 atoms): 7 s (216 k-points) and 13 s (75 k-points, spin-polarised) on 4 vCPUs.", "r²SCAN+rVV10 relaxation (6 atoms, 75 k-points, 5 steps): 13 s on 4 vCPUs (AMD EPYC).", "r²SCAN+rVV10 single point with band energies, 2 runs (6 atoms, 75 k-points): 7 s (bands at 12 k-points) and 17 s (bands at 64 k-points) on 4 vCPUs.", "Together these used 4.7 vCPU-minutes."]}}